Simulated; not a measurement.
{"material": "amorphous Al₀.₆Nd₀.₄O₁.₀₉N₀.₂₇ on GaN", "family": "amorphous insulators on GaN and silicon carbide", "design": {"channel": "GaN", "host": "Al", "guest": "Nd", "share": 0.4, "nitrogen": 0.2}, "what": "one cell of amorphous Al₀.₆Nd₀.₄O₁.₀₉N₀.₂₇", "formula": "Al28Nd19N13O51", "method": "Quenched from the melt with the learned potential PET-MAD, which also gave the vibrations, and relaxed with its cell in r²SCAN (our DFT code). The gap with vibrations is from one snapshot, so its difference from the gap at rest is noisy. A gap is at Γ. It passes over one filled level for every 20 anions, and up to as many empty ones that are spread over fewer than ten atoms. The optical permittivity is from r²SCAN in VASP.", "check_against_measurements": {"summary": "Barriers for holes were compared with 18 photoemission values from three groups, mostly of simple oxides on GaN. A change of insulator within one group's values was 0.63 eV off, against 1.03 eV for predicting no change, but among the metal oxides alone it was hardly better than predicting no change. Barriers for electrons failed the same check (1.6 eV off, no better than no change), and oxynitrides, the interface's own dipole and the other properties are unchecked.", "properties": {"barrier for holes": {"bar": "missed, with an error in a change of 0.63 eV, where 0.5 was allowed and predicting no change gives 1.03", "least_change_taken_as_resolved": "0.65 eV"}}, "failed": {"barrier for electrons": "an error in a change of 1.63 eV, against a bar of 0.50 and 1.60 for predicting no change"}}, "known_limit": "Against 12 measured cases on GaN and SiC, ten of this method's conduction edges were within about 0.8 eV, as often high as low. MgO's was about 3 eV too low, and that of an oxide of Al and Ti 1.5 eV too high. So a change in the barrier for electrons between insulators was no better than predicting none. Where our DFT code holds a lanthanide's 4f shell in the core, it uses pslibrary's PAW files with an added f projector. That projector was set by agreement with VASP, so a repeat in VASP isn't wholly independent.", "caveats": ["The learned potential treated Nd as La. DFT has Nd with its 4f shell in the core, so the edges leave out any 4f levels.", "By our own rule, a cell is partly crystallised if its cations' strongest Bragg peak is over half a perfect crystal's. Glassy ones have 0.15 to 0.4 of it, and some lie between.", "The hybrid's gaps of these glasses can miss those of real films by about 2 eV either way. Silica's is 9.9 eV against a measured 8.9 (Afanas'ev and Stesmans, 2000), and MgO's barriers on GaN are 2.3 eV for holes and 0.1 for electrons, against a measured 1.2 and 2.8 (Supardan and colleagues, 2019)."], "quench_ps": 13.8, "partly_crystallised": false, "density_g_cm3": 4.809, "optical_permittivity_zz": 3.656, "gap_ev": {"r2scan": 2.949, "hse06": 3.752, "dielectric_dependent_pbe0": 4.668, "dielectric_dependent_pbe0_with_vibrations": 4.595}, "cations": {"Al": {"anions_around": 4.107, "median_bond_angstrom": 1.801}, "Nd": {"anions_around": 6.579, "median_bond_angstrom": 2.461}}, "largest_force_left_ev_angstrom": 0.017, "structure_from_learned_potential": {"lattice_angstrom": [[11.705, 0.0, 0.0], [0.0, 11.705, 0.0], [0.0, 0.0, 11.705]], "sites_fractional": [["Nd", 0.6579, 0.8827, 0.8341], ["O", 0.7676, 0.9085, 0.2251], ["O", 0.7529, 0.9795, 0.6563], ["Al", 0.5098, 0.3497, 0.455], ["Al", 0.8987, 0.8622, 0.2874], ["Nd", 0.3329, 0.1462, 0.5544], ["O", 0.5326, 0.3057, 0.8751], ["Al", 0.6885, 0.6028, 0.7074], ["Al", 0.7288, 0.6075, 0.9698], ["O", 0.2876, 0.7458, 0.4898], ["Al", 0.7227, 0.0497, 0.2678], ["O", 0.4046, 0.506, 0.018], ["Nd", 0.583, 0.4468, 0.1467], ["Al", 0.8666, 0.2978, 0.2088], ["Al", 0.5638, 0.6, 0.4211], ["Al", 0.4743, 0.5185, 0.6451], ["O", 0.0487, 0.9889, 0.8011], ["Nd", 0.0773, 0.5483, 0.2714], ["Al", 0.3043, 0.8953, 0.7988], ["O", 0.8869, 0.5995, 0.9875], ["O", 0.7813, 0.7011, 0.6224], ["O", 0.2005, 0.7823, 0.811], ["N", 0.0549, 0.035, 0.5558], ["Al", 0.7406, 0.7436, 0.483], ["O", 0.263, 0.9815, 0.6793], ["O", 0.7569, 0.0536, 0.4191], ["Al", 0.9685, 0.7112, 0.4324], ["O", 0.6319, 0.8427, 0.4838], ["O", 0.3894, 0.3409, 0.1837], ["N", 0.4082, 0.4049, 0.5636], ["O", 0.9553, 0.3114, 0.3294], ["O", 0.5695, 0.239, 0.1078], ["N", 0.4359, 0.2312, 0.3822], ["Nd", 0.0706, 0.2412, 0.9531], ["Nd", 0.1867, 0.6556, 0.6525], ["Al", 0.2737, 0.8007, 0.1714], ["O", 0.0169, 0.9249, 0.0359], ["Nd", 0.6047, 0.1808, 0.6943], ["N", 0.5383, 0.0476, 0.5486], ["O", 0.5918, 0.4808, 0.7336], ["Al", 0.3152, 0.6519, 0.3752], ["O", 0.7588, 0.3989, 0.237], ["O", 0.4389, 0.8324, 0.7555], ["N", 0.9917, 0.7332, 0.2799], ["Nd", 0.7322, 0.1989, 0.995], ["Al", 0.5705, 0.1458, 0.4256], ["Nd", 0.0271, 0.7417, 0.9218], ["O", 0.9247, 0.3429, 0.0761], ["Nd", 0.9355, 0.8872, 0.6566], ["O", 0.1811, 0.9124, 0.2066], ["Al", 0.3086, 0.4086, 0.0755], ["O", 0.8011, 0.1598, 0.198], ["O", 0.238, 0.6817, 0.252], ["Al", 0.0693, 0.9981, 0.158], ["N", 0.1717, 0.4515, 0.6479], ["O", 0.8593, 0.8256, 0.4399], ["Nd", 0.4425, 0.8576, 0.554], ["O", 0.6421, 0.6368, 0.0919], ["O", 0.5624, 0.4627, 0.3685], ["N", 0.6648, 0.6752, 0.8436], ["O", 0.5422, 0.8378, 0.9957], ["N", 0.7197, 0.4444, 0.9699], ["O", 0.3604, 0.117, 0.1816], ["Al", 0.4145, 0.0047, 0.2731], ["N", 0.4134, 0.8752, 0.1885], ["O", 0.9055, 0.123, 0.9404], ["O", 0.0593, 0.7778, 0.534], ["Nd", 0.3136, 0.3607, 0.7771], ["O", 0.177, 0.4216, 0.1512], ["Al", 0.6451, 0.3955, 0.8448], ["Al", 0.6786, 0.9794, 0.5268], ["Al", 0.1286, 0.0641, 0.6962], ["Nd", 0.7838, 0.4306, 0.4279], ["N", 0.1556, 0.2145, 0.7348], ["O", 0.8123, 0.4991, 0.6873], ["Al", 0.4758, 0.2093, 0.2257], ["Nd", 0.1519, 0.9065, 0.413], ["O", 0.7483, 0.2957, 0.785], ["Al", 0.9509, 0.9865, 0.916], ["O", 0.4616, 0.6784, 0.3513], ["Al", 0.8779, 0.4465, 0.9752], ["O", 0.9849, 0.9898, 0.2906], ["O", 0.2727, 0.3031, 0.9694], ["O", 0.9544, 0.3898, 0.8561], ["Al", 0.8711, 0.3641, 0.7323], ["Nd", 0.4488, 0.6589, 0.9044], ["O", 0.7014, 0.6424, 0.3823], ["Al", 0.2563, 0.4224, 0.5168], ["O", 0.338, 0.9884, 0.4065], ["N", 0.9421, 0.568, 0.4817], ["Nd", 0.2194, 0.2487, 0.2619], ["O", 0.4098, 0.1891, 0.729], ["O", 0.372, 0.5746, 0.7381], ["O", 0.2423, 0.5224, 0.4056], ["O", 0.104, 0.1429, 0.1345], ["Nd", 0.9321, 0.15, 0.4532], ["O", 0.1804, 0.2883, 0.484], ["O", 0.9921, 0.673, 0.735], ["O", 0.3456, 0.975, 0.9249], ["Al", 0.4041, 0.8837, 0.0301], ["Al", 0.9086, 0.6021, 0.6305], ["Al", 0.0977, 0.314, 0.627], ["O", 0.9442, 0.306, 0.6126], ["O", 0.868, 0.8697, 0.8662], ["O", 0.6177, 0.0772, 0.8893], ["Nd", 0.4321, 0.1592, 0.9577], ["O", 0.5639, 0.6195, 0.5734], ["N", 0.5668, 0.0669, 0.2821], ["N", 0.6466, 0.2741, 0.4966], ["O", 0.3045, 0.7654, 0.0266], ["Nd", 0.5976, 0.7918, 0.2025]]}, "structure_after_r2scan": {"lattice_angstrom": [[11.434, 0.057, 0.107], [0.057, 12.052, -0.022], [0.107, -0.022, 11.263]], "sites_fractional": [["Nd", 0.6583, 0.8786, 0.8336], ["O", 0.7601, 0.9046, 0.2173], ["O", 0.7584, 0.9782, 0.6585], ["Al", 0.5282, 0.35, 0.4654], ["Al", 0.8959, 0.8641, 0.2791], ["Nd", 0.3332, 0.1565, 0.5573], ["O", 0.5325, 0.3036, 0.8759], ["Al", 0.6905, 0.6048, 0.7059], ["Al", 0.7256, 0.6004, 0.9744], ["O", 0.2956, 0.7547, 0.4933], ["Al", 0.7168, 0.044, 0.2573], ["O", 0.3685, 0.4967, 0.9743], ["Nd", 0.5923, 0.4355, 0.1585], ["Al", 0.8748, 0.2774, 0.2038], ["Al", 0.5784, 0.5973, 0.415], ["Al", 0.4775, 0.5285, 0.6453], ["O", 0.0505, 0.9856, 0.8004], ["Nd", 0.0855, 0.562, 0.2769], ["Al", 0.2967, 0.8931, 0.8112], ["O", 0.8883, 0.5907, 0.9951], ["O", 0.789, 0.7019, 0.6206], ["O", 0.1907, 0.7835, 0.8141], ["N", 0.0521, 0.0252, 0.5517], ["Al", 0.733, 0.7518, 0.4852], ["O", 0.268, 0.9805, 0.6827], ["O", 0.748, 0.0479, 0.4151], ["Al", 0.9625, 0.7141, 0.4238], ["O", 0.6198, 0.8459, 0.5028], ["O", 0.3866, 0.3497, 0.1836], ["N", 0.4182, 0.4113, 0.5696], ["O", 0.9644, 0.2815, 0.3295], ["O", 0.5674, 0.2434, 0.1082], ["N", 0.4473, 0.2411, 0.391], ["Nd", 0.0656, 0.2307, 0.9345], ["Nd", 0.1869, 0.6528, 0.6532], ["Al", 0.2757, 0.807, 0.1718], ["O", 0.0072, 0.9218, 0.0404], ["Nd", 0.603, 0.1762, 0.7063], ["N", 0.5351, 0.0559, 0.5552], ["O", 0.5864, 0.4917, 0.7472], ["Al", 0.3211, 0.659, 0.3778], ["O", 0.7704, 0.382, 0.2387], ["O", 0.4388, 0.8334, 0.7675], ["N", 0.9895, 0.739, 0.2668], ["Nd", 0.7288, 0.2014, 0.9884], ["Al", 0.5797, 0.1486, 0.4273], ["Nd", 0.0139, 0.7409, 0.9275], ["O", 0.9259, 0.3273, 0.0656], ["Nd", 0.9383, 0.88, 0.6564], ["O", 0.1822, 0.9182, 0.2042], ["Al", 0.2991, 0.4058, 0.0707], ["O", 0.7993, 0.1499, 0.1859], ["O", 0.239, 0.6908, 0.254], ["Al", 0.0666, 0.0011, 0.1565], ["N", 0.1745, 0.4497, 0.6547], ["O", 0.8559, 0.8296, 0.4397], ["Nd", 0.4271, 0.8814, 0.5667], ["O", 0.6206, 0.6225, 0.0926], ["O", 0.5934, 0.4591, 0.3791], ["N", 0.6694, 0.6774, 0.8472], ["O", 0.5566, 0.8393, 0.003], ["N", 0.7194, 0.4422, 0.9741], ["O", 0.3525, 0.1261, 0.1849], ["Al", 0.4103, 0.0121, 0.2751], ["N", 0.4159, 0.8797, 0.1984], ["O", 0.8998, 0.1174, 0.9302], ["O", 0.0584, 0.7705, 0.5302], ["Nd", 0.3234, 0.3755, 0.7881], ["O", 0.1665, 0.4231, 0.1551], ["Al", 0.6415, 0.3956, 0.8463], ["Al", 0.6732, 0.9793, 0.5323], ["Al", 0.1278, 0.0602, 0.6919], ["Nd", 0.8062, 0.4093, 0.4341], ["N", 0.1494, 0.2084, 0.7237], ["O", 0.8116, 0.4988, 0.6755], ["Al", 0.4709, 0.2141, 0.2299], ["Nd", 0.1498, 0.9045, 0.4129], ["O", 0.7469, 0.2988, 0.7807], ["Al", 0.9462, 0.9833, 0.9158], ["O", 0.4679, 0.6586, 0.3376], ["Al", 0.8818, 0.4412, 0.977], ["O", 0.9796, 0.9895, 0.2936], ["O", 0.2636, 0.2925, 0.9716], ["O", 0.9578, 0.3886, 0.8482], ["Al", 0.87, 0.367, 0.7246], ["Nd", 0.4525, 0.6603, 0.9065], ["O", 0.7015, 0.6673, 0.3657], ["Al", 0.2654, 0.4273, 0.5181], ["O", 0.3281, 0.0017, 0.4146], ["N", 0.9498, 0.5689, 0.4675], ["Nd", 0.199, 0.2549, 0.2565], ["O", 0.4047, 0.1949, 0.7409], ["O", 0.3703, 0.5914, 0.7325], ["O", 0.2453, 0.5374, 0.4179], ["O", 0.0959, 0.1413, 0.1277], ["Nd", 0.9195, 0.1363, 0.4602], ["O", 0.1906, 0.2988, 0.4755], ["O", 0.9933, 0.6655, 0.7372], ["O", 0.3448, 0.9781, 0.9342], ["Al", 0.4163, 0.8883, 0.0337], ["Al", 0.9135, 0.6007, 0.6239], ["Al", 0.1009, 0.3173, 0.6221], ["O", 0.9433, 0.3106, 0.5973], ["O", 0.8664, 0.8665, 0.8642], ["O", 0.6143, 0.0744, 0.8911], ["Nd", 0.4234, 0.1589, 0.9599], ["O", 0.5812, 0.6161, 0.5724], ["N", 0.5614, 0.0736, 0.279], ["N", 0.6648, 0.2673, 0.504], ["O", 0.3201, 0.77, 0.0244], ["Nd", 0.5978, 0.7816, 0.2047]]}, "run_times": ["r²SCAN and HSE06 on the channel's crystal in our DFT code (4 atoms): 11 s on 16 vCPUs (Intel Xeon).", "melt, quench and vibrations of the glass with PET-MAD, 6 runs (111 atoms): 2,066 to 3,667 s each on 4 vCPUs (AMD EPYC).", "r²SCAN relaxation of the glass in our DFT code, 6 runs (111 atoms): 195 to 579 s each on 16 vCPUs (AMD EPYC, Intel Xeon).", "levels of the glass in our DFT code, once with HSE06 and twice with dielectric-dependent PBE0, 6 runs (111 atoms): 138 to 622 s each on 16 vCPUs (AMD EPYC, Intel Xeon).", "melt and quench of the insulator on the channel with PET-MAD, 10 runs (294 atoms): 1,301 to 6,378 s each on 16 vCPUs (AMD EPYC).", "r²SCAN relaxation of the stack in our DFT code, 10 runs (384 atoms): 486 to 2,043 s each on 16 vCPUs (AMD EPYC, Intel Xeon)."]}